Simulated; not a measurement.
{"formula": "Y2Ni4InGe3", "space_group": "P-4m2", "property": "plasma frequency and Fermi velocity", "method": {"name": "r²SCAN", "program": "The DFT code and BoltzTraP2 26.3.1", "known_error": "In our tests on 28 metals, its plasma frequencies missed the measured ones by 13% in the median and were mostly too high, most of all in the magnets Fe and FeSn, at 1.7 and 2.6 times the measured."}, "notes": ["BoltzTraP2 interpolated the bands from 765 irreducible k-points. The sums over the Fermi surface are at 300 K, without spin–orbit coupling. The plasma frequency is Drude's, unscreened. All electrons are taken to have one mean free path λ, which isn't calculated. Correlations that make electrons heavier are left out."], "structure": {"cell": {"a": 4.073, "c": 9.957}, "sites": [["Y", "2g", 0, 0.5, 0.238], ["Ni", "1a", 0, 0, 0], ["Ni", "1b", 0.5, 0.5, 0], ["Ni", "2g", 0, 0.5, 0.6457], ["In", "1c", 0.5, 0.5, 0.5], ["Ge", "1d", 0, 0, 0.5], ["Ge", "2g", 0, 0.5, 0.8767]], "relaxed_in": "r²SCAN", "starting_structure": "a calculated one from the Alexandria database"}, "values": {"plasma_frequency_eV": 4.5, "rms_fermi_velocity_1e5_m_per_s": 4.8, "resistivity_times_mean_free_path_1e-16_ohm_m2": 12.2, "lowest_plasma_frequency_eV": 3.81, "highest_plasma_frequency_eV": 4.81, "resistivity_times_mean_free_path_along_best_axis_1e-16_ohm_m2": 10.5, "resistivity_times_mean_free_path_along_worst_axis_1e-16_ohm_m2": 17.9}, "ground_state": {"method": "r²SCAN", "program": "dft", "energy_above_hull_meV_per_atom": 24, "magnetic_order": "none"}, "notes_on_the_results": {"notes": ["The plasma frequency is 4.81 eV in the ab plane and 3.81 along c, with a root mean square of 4.50. On their own k-mesh, these sums have 0.56 states per eV and atom at the Fermi level.", "The resistivity times λ is 10.5 × 10⁻¹⁶ Ω m² in the ab plane and 17.9 along c, with a harmonic mean of 12.2."]}, "run_times": {"this_property": ["r²SCAN single point with band energies (10 atoms, 256 k-points, bands at 56 k-points): 25 s on 4 vCPUs (AMD EPYC).", "r²SCAN single point with band energies, 6 runs (10 atoms, 256 k-points): from 11 s (bands at 135 k-points) to 33 s (bands at 765 k-points) on 16 vCPUs (AMD EPYC), summing to 2.5 min.", "BoltzTraP2, band interpolation and Boltzmann transport, 4 runs (10 atoms, 7 bands): from 4 s (56 irreducible k-points) to 8 s (765 irreducible k-points) on 4 vCPUs (Intel Xeon), summing to 23 s.", "Together these used 43 vCPU-minutes."]}}